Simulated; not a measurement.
{"formula": "La13Gd3O24", "space_group": "P1", "property": "Mössbauer parameters", "of": {"nucleus": "155Gd"}, "method": {"name": "r²SCAN", "program": "dft", "known_error": "In our tests its isomer shifts missed 17 measured ones by 0.02 mm/s on average, of a range of 0.7."}, "notes": ["The parameters are for atoms at rest. Velocities are for the γ ray of 86.5 keV. The coupling is eQVzz, for the ground level's tabulated quadrupole moment Q of +1270 mb (Stone, IAEA, INDC(NDS)-0833, 2021). A site's number counts its element's sites in the structure's order.", "The isomer shift is against a source in SmPd₃, from the density at the nucleus by a straight line that is fitted to the measured shifts of 17 sites. Thirteen of those sites are in closely related silicides, and none is in an oxide. In our tests on three metals, Vzz was 0.4 to 1.6 times the measured one.", "Spin–orbit coupling is left out, which can move the gradients at and beside Gd. In our tests it moved some heavy elements' by next to nothing, and Bi's in Bi₂Se₃ by over half.", "The gradients are those of the magnetic state, whose order, uneven filling of the orbitals or slight distortion can give a site a gradient or an asymmetry that the structure's symmetry forbids.", "The remaining notes are on the crystal's structure and ground state.", "The gap in r²SCAN is typically 20 to 30% too narrow, by our tests.", "r²SCAN can choose the wrong magnetic order, or give one to a crystal that really has none."], "caution": "The crystal's structure or ground state is in some doubt; see the notes after the results.", "structure": {"cell": {"a": 9.745, "b": 9.745, "c": 9.749, "alpha": 109.39, "beta": 109.36, "gamma": 109.35}, "sites": [["La", "1a", 0, 0, 0], ["La", "1a", 0.0005, 0.5007, 0.4927], ["La", "1a", 0.2488, 0.7742, 0.0276], ["La", "1a", 0.2489, 0.2748, 0.5248], ["La", "1a", 0.2789, 0.0292, 0.8045], ["La", "1a", 0.4693, 0.7459, 0.7748], ["La", "1a", 0.4973, 0.0503, 0.551], ["La", "1a", 0.5256, 0.3094, 0.2746], ["La", "1a", 0.7203, 0.5273, 0.7506], ["La", "1a", 0.7492, 0.776, 0.5222], ["La", "1a", 0.7522, 0.2866, 0.0269], ["La", "1a", 0.7782, 0.0241, 0.3004], ["La", "1a", 0.9761, 0.2516, 0.7779], ["Gd", "1a", 0.0293, 0.8047, 0.2744], ["Gd", "1a", 0.2201, 0.5291, 0.2443], ["Gd", "1a", 0.5002, 0.5598, 0.0589], ["O", "1a", 0.0102, 0.0403, 0.2595], ["O", "1a", 0.0168, 0.0185, 0.7565], ["O", "1a", 0.0198, 0.2902, 0.5615], ["O", "1a", 0.2115, 0.7495, 0.7576], ["O", "1a", 0.2297, 0.509, 0.9939], ["O", "1a", 0.2297, 0.0236, 0.5431], ["O", "1a", 0.2631, 0.5182, 0.4894], ["O", "1a", 0.2766, 0.0447, 0.0642], ["O", "1a", 0.282, 0.7966, 0.2931], ["O", "1a", 0.4762, 0.5417, 0.2919], ["O", "1a", 0.4799, 0.2653, 0.489], ["O", "1a", 0.4875, 0.5051, 0.8005], ["O", "1a", 0.5063, 0.3136, 0.0145], ["O", "1a", 0.5165, 0.8081, 0.0539], ["O", "1a", 0.5218, 0.0123, 0.788], ["O", "1a", 0.7129, 0.0063, 0.5111], ["O", "1a", 0.7232, 0.7881, 0.768], ["O", "1a", 0.7372, 0.2401, 0.2523], ["O", "1a", 0.762, 0.313, 0.7924], ["O", "1a", 0.7763, 0.7546, 0.2736], ["O", "1a", 0.7856, 0.5458, 0.5358], ["O", "1a", 0.9806, 0.7382, 0.0068], ["O", "1a", 0.9862, 0.5534, 0.2656], ["O", "1a", 1.0008, 0.2607, 0.0472]], "relaxed_in": "r²SCAN", "starting_structure": "a guess, made by putting other elements into another crystal's structure, and relaxing or resizing it with learned potentials"}, "values": {"sites": {"Gd1": {"isomer_shift_mm_per_s": 0.52, "quadrupole_coupling_mm_per_s": -4.99, "Vzz_1e21_V_per_m2": -11.3, "asymmetry": 0.16, "Vzz_axis": "at 81° to its shortest bond (to O)"}, "Gd2": {"isomer_shift_mm_per_s": 0.52, "quadrupole_coupling_mm_per_s": -4.73, "Vzz_1e21_V_per_m2": -10.7, "asymmetry": 0.07, "Vzz_axis": "at 74° to its shortest bond (to O)"}, "Gd3": {"isomer_shift_mm_per_s": 0.52, "quadrupole_coupling_mm_per_s": -4.95, "Vzz_1e21_V_per_m2": -11.2, "asymmetry": 0.26, "Vzz_axis": "at 40° to its shortest bond (to O)"}}, "mean_isomer_shift_mm_per_s": 0.52}, "ground_state": {"method": "r²SCAN", "program": "dft", "energy_above_hull_meV_per_atom": 10, "magnetic_order": "ferrimagnetic", "kind_of_order_is_decided_in_this_method": false}, "notes_on_the_results": {"notes": ["No hyperfine field is given, since in our tests at Eu and Gd its contact part was 3 to 8 times the whole measured field.", "The remaining notes are on the crystal's structure and ground state.", "The magnetic order is undecided, since the lowest states are too close to rank with confidence."]}, "run_times": {"this_property": ["r²SCAN single point with electric field gradients (40 atoms, 4×4×4 k-mesh, spin-polarised): 3.9 min on 16 vCPUs (AMD EPYC)."]}}